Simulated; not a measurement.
{"formula": "Rb3Sn2I5Cl2", "space_group": "I4/mmm", "property": "orbital make-up of the electronic states", "method": {"name": "r²SCAN+rVV10, with Löwdin's projections of the states", "program": "our DFT code", "known_error": "In our tests on 61 crystals, our DFT code and VASP agreed within 0.05 eV on a centre and 1 point on a share nine times in ten, but another choice of orbitals often changes a share by 10 to 60% of itself, and typically moves a centre by 0.1 eV, or by 0.3 for an early metal's d and 0.7 for a metal's p."}, "notes": ["Our DFT code projects the states on free atoms' orbitals, made orthogonal by Löwdin's method, and our own script averages over energy, so counts and shares are approximate.", "A shell's centre is the mean energy of the middle 80% of its filled states, over all its element's atoms, and its marks are the means around their 10% and 90% points. Its count includes its share of the bonds, so a formally empty shell has one too.", "Energies are from the valence-band top, and states are counted down to −17 eV. A shell may have gaps between its marks, so its centre is a mean and needn't be a level. Weight in a distant band can pull a mark far out, and the centre too.", "The shares of the highest filled and the lowest empty state are means over any states that are degenerate with them. Those within 0.3 eV can differ, since a flatter band nearby can outweigh that state.", "The rest of the states lies in shells that aren't named, such as most elements' outer s, or in no orbital, as between the atoms. Most metals' empty p shells aren't projected on, so their neighbours' counts and shares take in part of that weight.", "These states are calculated without spin–orbit coupling, which would split I 5p, Rb 4p and Sn 5p.", "The remaining notes are on the crystal's structure and ground state.", "With spin–orbit coupling a gap in r²SCAN+rVV10 is usually too narrow, so it needn't be nearer the real one than the gap without."], "caution": "The crystal's structure or ground state is in some doubt; see the notes after the results.", "structure": {"cell": {"a": 6.177, "c": 28.424}, "sites": [["Rb", "2a", 0, 0, 0], ["Rb", "4e", 0, 0, 0.1835], ["Sn", "4e", 0, 0, 0.3872], ["I", "2b", 0, 0, 0.5], ["I", "8g", 0, 0.5, 0.1068], ["Cl", "4e", 0, 0, 0.2941]], "relaxed_in": "r²SCAN+rVV10", "starting_structure": "a calculated one from the Alexandria database"}, "values": {"filled_shells": {"Rb 4p": {"electrons_per_atom": 6.0, "centre_eV": -12.01, "lower_mark_eV": -12.3, "upper_mark_eV": -11.8}, "Sn 5s": {"electrons_per_atom": 1.9, "centre_eV": -6.23, "lower_mark_eV": -9.6, "upper_mark_eV": -1.2}, "Sn 5p": {"electrons_per_atom": 1.7, "centre_eV": null, "lower_mark_eV": null, "upper_mark_eV": -2.2}, "I 5p": {"electrons_per_atom": 5.4, "centre_eV": -2.97, "lower_mark_eV": -4.7, "upper_mark_eV": -1.9}, "Cl 3p": {"electrons_per_atom": 5.6, "centre_eV": -3.55, "lower_mark_eV": -4.8, "upper_mark_eV": -2.7}}, "shares_within_0.3_eV_of_the_valence_band_top_percent": {"I 5p": 39, "Sn 5s": 33, "Sn 5p": 14, "Cl 3p": 9, "the rest": 5}, "shares_within_0.3_eV_of_the_conduction_band_bottom_percent": {"Sn 5p": 78, "I 5p": 5, "Cl 3p": 2, "Sn 5s": 1, "the rest": 15}, "shares_of_the_highest_filled_state_percent": {"I 5p": 50, "Sn 5s": 39, "Cl 3p": 9, "Sn 5p": 1, "the rest": 2}, "shares_of_the_lowest_empty_state_percent": {"Sn 5p": 81, "Cl 3p": 2, "the rest": 16}}, "ground_state": {"method": "r²SCAN+rVV10", "program": "our DFT code", "energy_above_hull_meV_per_atom": 98, "magnetic_order": "none"}, "notes_on_the_results": {"notes": ["Part of Sn 5p lies far down, among the s bands, which pull its lower mark down to −13.7 eV, and can pull its centre too, which comes out at −5.34 eV, so neither is given as a value.", "The highest energy at which Rb 4p holds most of the states is −11.83 eV, and the next band begins 3.35 eV above that.", "The remaining notes are on the crystal's structure and ground state.", "At its size, the gap in r²SCAN+rVV10 is typically 20 to 40% too narrow, by our tests, and can be under half the real one."]}, "run_times": {"this_property": ["Our DFT code, r²SCAN+rVV10 single point with density of states (12 atoms, 5×5×5 k-mesh, 9×9×9 k-mesh for the density of states): 59 s on 16 vCPUs (Intel Xeon)."]}}